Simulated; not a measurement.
{"formula": "Sr2Au6Sn3", "space_group": "P-62m", "property": "Mössbauer parameters", "of": {"nucleus": "197Au"}, "method": {"name": "r²SCAN", "program": "dft", "known_error": "Those of linear gold(I) were 11 to 38% too small, and those of square-planar gold(III) up to 1.9 mm/s off, most of all where the measured one is near zero."}, "notes": ["Spin–orbit coupling is left out, which can move the gradients at and beside Au and Sn. In our tests it moved some heavy elements' by next to nothing, and Bi's in Bi₂Se₃ by over half.", "The line was fitted to shifts from −1.47 to +2.45 mm/s, so one outside that range may be further off."], "structure": {"cell": {"a": 8.143, "c": 4.746}, "sites": [["Sr", "2c", "1/3", "2/3", 0], ["Au", "3f", 0.1984, 0, 0], ["Au", "3g", 0.6807, 0, 0.5], ["Sn", "3g", 0.3522, 0, 0.5]], "relaxed_in": "r²SCAN", "starting_structure": "a guess, made by putting other elements into a known structure and scaling its cell"}, "values": {"sites": {"Au1": {"isomer_shift_mm_per_s": null, "quadrupole_splitting_mm_per_s": 1.79, "Vzz_1e21_V_per_m2": 16.4, "asymmetry": 0.42, "Vzz_axis": "at right angles to c"}, "Au2": {"isomer_shift_mm_per_s": null, "quadrupole_splitting_mm_per_s": 2.33, "Vzz_1e21_V_per_m2": 20.5, "asymmetry": 0.67, "Vzz_axis": "along c"}}}, "ground_state": {"method": "r²SCAN", "program": "dft", "energy_above_hull_meV_per_atom": 58, "magnetic_order": "none"}, "notes_on_the_results": {"notes": ["The parameters are for atoms at rest. Velocities are for the γ ray of 77.3 keV. The splitting has the sign of eQVzz, for the ground level's tabulated quadrupole moment Q of +547 mb (Stone, IAEA, INDC(NDS)-0833, 2021). A site's number counts its element's sites in the structure's order.", "At Au1 the isomer shift comes out as +2.92 mm/s.", "At Au2 the isomer shift comes out as +2.98 mm/s.", "By Löwdin's projections in the DFT code, Au1's d orbitals hold 9.71 electrons, and dxy + dx²−y² − (dxz + dyz)/2 − dz² is −0.07, with z along the axis of Vzz; Au2's d orbitals hold 9.69 electrons, and dxy + dx²−y² − (dxz + dyz)/2 − dz² is −0.08, with z along the axis of Vzz. These counts move charge from anions to cations, so they compare only between sites with like neighbours, and to about 0.03 electron. A positive imbalance makes Vzz more positive, but uneven p orbitals, which aren't counted, often outweigh it.", "The isomer shift is against a source in Pt, from the density at the nucleus by a straight line that is fitted to the measured shifts of 12 sites. It misses those by nearly a fifth of their range, so the shift isn't given as a value."]}, "run_times": {"this_property": ["r²SCAN single point with electric field gradients (11 atoms, 896 k-points): 78 s on 4 vCPUs (Intel Xeon).", "r²SCAN single point with electric field gradients on a coarser k-mesh as a check (11 atoms, 396 k-points): 55 s on 4 vCPUs (Intel Xeon).", "r²SCAN single point (11 atoms, 396 k-points): 83 s on 4 vCPUs (Intel Xeon).", "Together these used 14 vCPU-minutes."]}}